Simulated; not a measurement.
{"formula": "TeSe2", "space_group": "P-3m1", "property": "lattice thermal conductivity", "of": {"temperature_K": 300}, "method": {"name": "harmonic phonons by finite displacements in r²SCAN+rVV10", "program": "Our DFT code for the forces and phonopy 4.13 for the interpolation, with our own scripts for the force constants and sums", "known_error": "In our tests of r²SCAN, 11 of 136 crystals with a measured structure had an imaginary mode, and in 7 crystals whose lowest mode was at 20i to 73i cm⁻¹, VASP's lay within 9 cm⁻¹ of it."}, "notes": ["The values leave out spin–orbit coupling.", "The remaining notes are on the crystal's structure and ground state.", "With spin–orbit coupling a gap in r²SCAN+rVV10 is usually too narrow, so it needn't be nearer the real one than the gap without."], "caution": "Some of these results are doubtful; see the notes after them.", "structure": {"cell": {"a": 3.944, "c": 6.107}, "sites": [["Te", "1a", 0, 0, 0], ["Se", "2d", "1/3", "2/3", 0.2727]], "relaxed_in": "r²SCAN+rVV10", "starting_structure": "a calculated one from the Alexandria database"}, "values": {"conductivity_W_per_m_K": null}, "ground_state": {"method": "r²SCAN+rVV10", "program": "our DFT code", "energy_above_hull_meV_per_atom": 12, "magnetic_order": "none"}, "notes_on_the_results": {"notes": ["No conductivity was calculated, since the Boltzmann equation needs every phonon to be real.", "With so small a gap the electrons are smeared by 0.15 eV, as a metal's are, which can put some of them across it.", "There are imaginary modes at 1 of the 9 wavevectors that were calculated. The lowest calculated mode is 37i cm⁻¹ at K. It has 59% of its kinetic energy on Se and 41% on Te. So the crystal would distort at 0 K, unless zero-point motion prevents it. Heat can make such a structure stable, which harmonic phonons can't show.", "The remaining notes are on the crystal's structure and ground state.", "The crystal lies 12 meV per atom above another structure of this formula, one from the Materials Project in space group C2, whose strongest bonds, judged by their lengths, form chains.", "In r²SCAN+rVV10, a gap as narrow as this crystal's is often half the real one, or less."]}, "run_times": {"this_property": ["Our DFT code, r²SCAN+rVV10 single point (3 atoms, 2,304 k-points): 19 s on 4 vCPUs (AMD EPYC).", "Our DFT code, r²SCAN+rVV10 single point, 53 runs: from 13 s (3 atoms, 5,600 k-points) to 96 s (24 atoms, 210 k-points) on 16 vCPUs (AMD EPYC), summing to 41 min.", "phonopy, phonon spectrum and thermal properties from given force constants, 2 runs (3 atoms): 1 to 2 s each on 4 vCPUs (AMD EPYC).", "phonopy, phonon density of states from given force constants (3 atoms): 1 s on 4 vCPUs (AMD EPYC).", "Together these used 11 vCPU-hours."]}}